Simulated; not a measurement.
{"formula": "BaEuAg2P2", "space_group": "P-3m1", "property": "magnetic ground state among collinear orders", "method": {"name": "r²SCAN", "program": "dft", "known_error": "On compounds whose moments are Eu's in our tests, it told rightly whether a magnet has a net moment or is an antiferromagnet in 40 of 65, gave a net moment to 25 of the 51 antiferromagnets, and gave moments to all 6 that have no magnetic order. Its competing phases and elements may have used any of our builds. Put on one zero, their energies agreed within 0.13 meV per atom in nine of ten, but about one magnetic run in fifty ended in another state."}, "notes": ["The moments are spins alone, and a site's is that within a sphere whose radius is about 0.4 of its atom's shortest bond.", "The polarisation is averaged over about 0.1 eV.", "r²SCAN can make the volume of a compound of divalent Eu 5% too small.", "r²SCAN can choose the wrong magnetic order in a metal."], "caution": "Some of these results are doubtful; see the notes after them.", "values": {"magnetic_order": "ferromagnetic", "kind_of_order_is_decided_in_this_method": false, "net_moment_μB_per_formula_unit": 7.0, "magnetisation_T": 0.56, "site_moments_μB": {"Eu": 6.85, "P": -0.03}, "spin_polarisation_at_fermi_level_percent": 85, "whole_band_gap_of_the_insulating_spin_eV": 0.48, "list_of_orders": [{"order": "parallel spins", "energy_meV_per_magnetic_atom": 0}, {"order": "spins opposed in none of the Eu–Eu pairs at 4.44 Å and all at 8.48 Å", "energy_meV_per_magnetic_atom": 1.3}, {"order": "spins opposed in 2/3 of the Eu–Eu pairs at 4.44 Å and half at 8.48 Å", "energy_meV_per_magnetic_atom": 9.5}, {"order": "spins opposed in 2/3 of the Eu–Eu pairs at 4.44 Å and all at 8.48 Å", "energy_meV_per_magnetic_atom": 9.6}]}, "structure": {"cell": {"a": 4.437, "c": 8.477}, "sites": [["Ba", "1a", 0, 0, 0], ["Eu", "1b", 0, 0, 0.5], ["Ag", "2d", "1/3", "2/3", 0.2721], ["P", "2d", "1/3", "2/3", 0.7313]], "relaxed_in": "r²SCAN", "starting_structure": "a calculated one from the Open Quantum Materials Database"}, "ground_state": {"method": "r²SCAN", "program": "dft", "energy_above_hull_meV_per_atom": 1}, "notes_on_the_results": {"notes": ["By their coarse meshes of k-points, the list's energies can be several meV off.", "The magnetic order is undecided, since the lowest states are too close to rank with confidence. One of them has opposed spins and no net moment, and the values are for another.", "This is the lowest state found from five collinear starts. The list's distances and energies, per Eu, are from rougher runs with fewer k-points, on the structure relaxed from parallel spins. With the full k-points, and relaxed only where that promised a gain, the best other state lies 1.2 meV per Eu higher. The list leaves out further states, from +9.6 up.", "It is a half-metal, with its gap in the minority spin. The polarisation's average reaches an edge of that gap, so the polarisation isn't a half-metal's 100% in the other spin, and the crystal may only be near one. r²SCAN puts europium's filled 4f states too high, which often closes a gap, and then makes its magnetic order and spin polarisation unreliable. In that functional the crystal's electrons nearly fill whole bands, so the real one may well be a semiconductor."]}}